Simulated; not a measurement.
{"formula": "Y2Zn2Sn", "space_group": "P4/mbm", "property": "Bader charges", "method": {"name": "r²SCAN, with Bader's analysis of the density", "program": "our DFT code", "known_error": "In our tests on over 100 crystals, our DFT code's and VASP's mean charges of an element differed by 0.01 e in the median, and by about 0.3 e at most, in perchlorates, where our DFT code's match a calculation with all the electrons."}, "notes": ["A Bader charge is not an oxidation state: in a salt it's usually smaller, and in an alloy it also counts how the atoms share the space.", "Our own script averages the atoms' charges, and gives any maximum of the density on a bond between two like atoms of a non-metal or metalloid to those atoms.", "Electrons between the atoms, as in an electride, count as an atom's unless the density has a maximum there.", "The values leave out spin–orbit coupling."], "structure": {"cell": {"a": 7.106, "c": 4.464}, "sites": [["Y", "4g", 0.1719, 0.6719, 0], ["Zn", "4h", 0.3776, 0.8776, 0.5], ["Sn", "2b", 0, 0, 0.5]], "relaxed_in": "r²SCAN", "starting_structure": "a calculated one from the Alexandria database"}, "values": {"mean_charges_e": {"Y": 1.54, "Zn": -1.02, "Sn": -1.03}, "mean_basin_volumes_Å3": {"Y": 17.4, "Zn": 22.5, "Sn": 32.7}}, "ground_state": {"method": "r²SCAN", "program": "our DFT code", "energy_above_hull_meV_per_atom": 44, "magnetic_order": "none"}, "run_times": {"this_property": ["Our DFT code, r²SCAN single point with Bader charges (10 atoms, 384 k-points): 45 s on 4 vCPUs (Intel Xeon)."]}}